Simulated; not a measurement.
{"formula": "YPt4Sn12", "space_group": "Im-3", "property": "optical response and colour of a metal", "method": {"name": "r²SCAN", "program": "dft", "known_error": "In our tests on 21 metals, its reflectance near 633 nm missed the measured one by 4 percentage points in the median, but by 19 to 28 in copper, TiN and AuAl₂, and in an earlier test by 38 in VN."}, "notes": ["The spectrum is that of independent particles, without local fields or spin–orbit coupling. The free electrons' damping isn't calculated, but taken as 0.1 eV. The transitions between bands are smeared by 0.1 eV, and their lifetimes, which would smooth peaks and dips, are left out.", "A reflectance is a flat surface's at normal incidence, and the colour is that of its mirror reflection in daylight. They and ε are means over polarisations. The film is free-standing and has that mean ε, and the sunlight is AM1.5G. The sphere is far smaller than the wavelength, and a value for a range is a mean over photon energy. The dip is the lowest clear local minimum from 390 to 750 nm, and its place is only rough.", "The lowest plasmon is taken as the first energy at which ε₁ rises through zero with an ε₂ under 2, or under 5 if that zero is sharp. The strongest peak of energy loss can lie far higher. Over 8 eV ε₁ often grazes zero, so the plasmon can be many eV wide, and another zero could have counted. Its energy hasn't been tested against measurement.", "The remaining notes are on the crystal's structure and ground state.", "r²SCAN puts grey tin, the reference for Sn, about 0.1 eV per atom too far below white tin, the metal (against the real difference in Mehl et al., arXiv:2010.07168). So a metal's formation energy can be about 0.1 eV too high for each Sn atom, as our fit to measured intermetallics also finds, with a wide scatter. That changes its energy above the hull only where elemental Sn is a competing phase."], "values": {"unscreened_plasma_energy_of_free_electrons_eV": 3.37, "lowest_plasmon_eV": 14.47, "interband_onset_eV": null, "reflectance_percent": {"450 nm": 61, "550 nm": 62, "633 nm": 58, "650 nm": 58}, "permittivity_at_633_nm": {"ε1": -1.1, "ε2": 24}, "dip_in_reflectance": {"wavelength_nm": 670, "reflectance_percent": 57}, "interband_ε2": {"0.5 eV": 106, "0.75 eV": 67, "1 eV": 49, "1.25 eV": 33, "1.5 eV": 27, "2 eV": 24, "3 eV": 14, "5 eV": 6.1}, "plasmonic_quality_−ε1/ε2_at_633_nm": 0.05, "colour_CIELAB": {"L*": 82, "a*": -4, "b*": 0, "C*": 4}, "sunlight_absorbed_by_an_opaque_piece_percent": 35, "daylight_through_a_10_nm_film_percent": 17, "absorption_of_a_small_sphere_in_water_um2_per_um3": {"400 to 700 nm": 13, "700 to 1350 nm": 4.6}, "mean_interband_ε2_from_800_to_2500_nm": 52}, "structure": {"cell": {"a": 9.438}, "sites": [["Y", "2a", 0, 0, 0], ["Pt", "8c", 0.25, 0.25, 0.25], ["Sn", "24g", 0, 0.1574, 0.3426]], "relaxed_in": "r²SCAN", "starting_structure": "a calculated one from the Alexandria database"}, "ground_state": {"method": "r²SCAN", "program": "dft", "energy_above_hull_meV_per_atom": 65, "magnetic_order": "none"}, "notes_on_the_results": {"notes": ["With the transitions between bands, the lowest plasmon lies at 14.47 eV, where the mean ε₁ rises through zero and ε₂, with the free electrons' part, is 0.61.", "The mean ε₂ of the transitions between bands is already over 1 at 0.3 eV, the lowest energy that is looked at, so no onset is given. A clear window, in which it stays under 1 just above the plasmon, is looked for only where the plasmon lies under 5 eV.", "The absorption of a small sphere of it in water has no strong, clear peak between 0.5 and 5 eV, but rises to 84 μm² per μm³ by 5 eV. The sphere's plasmon needs ε₁ near −3.5 and a small ε₂."]}, "run_times": {"this_property": ["r²SCAN single point with independent-particle optics (17 atoms, 6×6×6 k-mesh, 270 bands, k·p interpolation between the k-points): 4.4 min on 4 vCPUs (Intel Xeon)."]}}